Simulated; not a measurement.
{"formula": "Ce2IrIn8", "space_group": "P4/mmm", "property": "plasma frequency and Fermi velocity", "method": {"name": "r²SCAN", "program": "The DFT code and BoltzTraP2 26.3.1", "known_error": "In our tests on 28 metals, its plasma frequencies missed the measured ones by 13% in the median and were mostly too high, most of all in the magnets Fe and FeSn, at 1.7 and 2.6 times the measured."}, "notes": ["BoltzTraP2 interpolated the bands from 5061 irreducible k-points. The sums over the Fermi surface are at 300 K, without spin–orbit coupling. The plasma frequency is Drude's, unscreened. All electrons are taken to have one mean free path λ, which isn't calculated. Correlations that make electrons heavier are left out.", "These are the figures of the magnetic order that is given, and can change much with that order.", "Where Ce's 4f states lie at the Fermi level, their correlation can make the real velocity and plasma frequency far lower.", "The remaining notes are on the crystal's structure and ground state.", "r²SCAN leaves the 4f electron of trivalent Ce at the Fermi level, which can make an insulator a metal. A partly filled 4f shell has several states in r²SCAN, and a calculation can end in one that is up to 0.1 eV per atom above the lowest.", "r²SCAN can give a metal moments that are too large, or that the real one lacks, and can choose the wrong order."], "structure": {"cell": {"a": 4.705, "c": 12.192}, "sites": [["Ce", "2g", 0, 0, 0.3063], ["Ir", "1a", 0, 0, 0], ["In", "2e", 0, 0.5, 0.5], ["In", "2h", 0.5, 0.5, 0.3057], ["In", "4i", 0, 0.5, 0.1204]], "relaxed_in": "r²SCAN", "starting_structure": "a measured one from the Crystallography Open Database"}, "values": {"plasma_frequency_eV": 3.33, "rms_fermi_velocity_1e5_m_per_s": 4.63, "resistivity_times_mean_free_path_1e-16_ohm_m2": 23.1, "lowest_plasma_frequency_eV": 2.15, "highest_plasma_frequency_eV": 3.78, "resistivity_times_mean_free_path_along_best_axis_1e-16_ohm_m2": 18.8, "resistivity_times_mean_free_path_along_worst_axis_1e-16_ohm_m2": 42.7}, "ground_state": {"method": "r²SCAN", "program": "dft", "energy_above_hull_meV_per_atom": 0, "magnetic_order": "antiferromagnetic"}, "notes_on_the_results": {"notes": ["The plasma frequency is 3.78 eV in the ab plane and 2.15 along c, with a root mean square of 3.33. On their own k-mesh, these sums have 0.48 states per eV and atom at the Fermi level.", "The resistivity times λ is 18.8 × 10⁻¹⁶ Ω m² in the ab plane and 42.7 along c, with a harmonic mean of 23.1."]}, "run_times": {"this_property": ["r²SCAN single point with band energies, 26 runs (22 atoms, 196 k-points, spin-polarised): from 86 s (bands at 20 k-points) to 18 min (bands at 264 k-points) on 16 vCPUs (AMD EPYC), summing to 2.5 h.", "BoltzTraP2, band interpolation and Boltzmann transport, 6 runs (22 atoms): from 5 s (24 bands, 20 irreducible k-points) to 38 s (26 bands, 1,826 irreducible k-points) on 4 vCPUs (AMD EPYC), summing to 71 s.", "BoltzTraP2, band interpolation and Boltzmann transport (22 atoms, 26 bands, 5,061 irreducible k-points): 2.4 min on 32 vCPUs (Intel Xeon).", "Together these used 42 vCPU-hours."]}}